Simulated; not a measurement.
{"formula": "Nb4H3S8", "space_group": "P-6m2", "property": "band gap", "method": {"name": "HSE06, without phonons or spin–orbit coupling", "program": "dft", "known_error": "In our one test on a magnet of a 4d or 5d metal HSE06's gap was about 2 eV wider than the measured one, and in 44 magnetic insulators of 3d metals it missed by 0.7 eV on average."}, "notes": ["Whether the gap is direct is judged in the zone of the magnetic cell, which is 4 times as large as the crystal's primitive cell and folds its bands.", "An atomic sphere holds only a third to three quarters of a 4d or 5d ion's spin.", "The remaining notes are on the crystal's structure and ground state.", "r²SCAN+rVV10 can choose the wrong magnetic order, or give one to a crystal that really has none."], "caution": "Some of these results are doubtful; see the notes after them.", "values": {"band_gap_eV": 0.65, "gap_type": "indirect", "least_direct_gap_eV": 0.74, "sizes_of_the_largest_moments_within_atomic_spheres_μB": {"Nb": 0.49}}, "structure": {"cell": {"a": 3.33, "c": 25.222}, "sites": [["Nb", "1a", 0, 0, 0], ["Nb", "1b", 0, 0, 0.5], ["Nb", "2h", "1/3", "2/3", 0.2514], ["H", "1e", "2/3", "1/3", 0], ["H", "2i", "2/3", "1/3", 0.2515], ["S", "2g", 0, 0, 0.1867], ["S", "2g", 0, 0, 0.3162], ["S", "2h", "1/3", "2/3", 0.0648], ["S", "2h", "1/3", "2/3", 0.438]], "relaxed_in": "r²SCAN+rVV10", "starting_structure": "a calculated one from the Materials Project"}, "ground_state": {"method": "r²SCAN+rVV10", "program": "dft", "energy_above_hull_meV_per_atom": 6, "band_gap_eV": 0.26, "magnetic_order": "antiferromagnetic"}, "notes_on_the_results": {"notes": ["HSE06 can hold up moments and open a false gap in a compound of a 4d or 5d metal that is really a metal, as many ruthenates and molybdates are.", "The remaining notes are on the crystal's structure and ground state.", "In its magnetic order, a distortion shifts atoms by up to 0.02 Å, which is averaged out in the structure that is given.", "Calculated moments can open a gap as narrow as this crystal's in one that is really a metal, as r²SCAN's do in TaSe₂, though a real gap may also be wider."]}, "run_times": {"this_property": ["HSE06 single point with band energies, 2 runs (60 atoms, 10 k-points, spin-polarised): 9.9 min (bands at 7 k-points) and 11 min (bands at 10 k-points) on 32 vCPUs (Intel Xeon).", "PBEsol+U single point (60 atoms, 6 k-points, spin-polarised): 60 s on 4 vCPUs (Intel Xeon).", "HSE06 single point (60 atoms, 10 k-points, spin-polarised): 2.0 min on 32 vCPUs (Intel Xeon).", "Together these used 12 vCPU-hours."]}}